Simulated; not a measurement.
{"formula": "Ba3CrS5", "space_group": "P6_3/mcm", "property": "orbital make-up of the electronic states", "method": {"name": "r²SCAN, with Löwdin's projections of the states", "program": "our DFT code", "known_error": "In our tests on 61 crystals, our DFT code and VASP agreed within 0.05 eV on a centre and 1 point on a share nine times in ten, but another choice of orbitals often changes a share by 10 to 60% of itself, and typically moves a centre by 0.1 eV, or by 0.3 for an early metal's d and 0.7 for a metal's p."}, "notes": ["Our DFT code projects the states on free atoms' orbitals, made orthogonal by Löwdin's method, and our own script averages over energy, so counts and shares are approximate.", "A shell's centre is the mean energy of the middle 80% of its filled states, over all its element's atoms, and its marks are the means around their 10% and 90% points. Its count includes its share of the bonds, so a formally empty shell has one too.", "Energies are from the Fermi level, and states are counted down to −17 eV. A shell may have gaps between its marks, so its centre is a mean and needn't be a level. Weight in a distant band can pull a mark far out, and the centre too.", "Densities of states are of both spins, and are converged to about 5%, except beside narrow peaks and in dips. Those at the Fermi level are averaged over about 0.1 eV, so beside a steep edge they take in its tail.", "The rest of the states lies in shells that aren't named, such as most elements' outer s, or in no orbital, as between the atoms. Most metals' empty p shells aren't projected on, so their neighbours' counts and shares take in part of that weight.", "The empty d shell of Ba is projected on for the shares, and not for the counts.", "The d shell of Ba is wide enough to take in part of the neighbours' states, so its weight at the Fermi level can be too high.", "These states are calculated without spin–orbit coupling, which would split Ba 5p.", "The remaining notes are on the crystal's structure and ground state.", "Without a U, r²SCAN can turn an insulating sulfide or selenide with moments into a metal, as r²SCAN did GaV₄S₈ in our tests, though most such metals had no gap in HSE06 either.", "r²SCAN can give a metal moments that are too large, or that the real one lacks, and can choose the wrong order."], "values": {"filled_shells": {"Ba 5p": {"electrons_per_atom": 6.0, "centre_eV": -13.11, "lower_mark_eV": -14.0, "upper_mark_eV": -11.9}, "Cr 3d": {"electrons_per_atom": 4.7, "centre_eV": -2.87, "lower_mark_eV": -5.5, "upper_mark_eV": -1.4}, "S 3p": {"electrons_per_atom": 5.1, "centre_eV": -2.73, "lower_mark_eV": -4.4, "upper_mark_eV": -1.4}}, "states_at_the_fermi_level_per_eV_per_atom": 0.066, "mean_states_per_eV_per_atom_in_ranges_from_the_fermi_level": {"−1.5 to 0 eV": 0.32, "−0.3 to 0 eV": 0.066, "0 to 0.3 eV": 0.069, "0 to 1.5 eV": 0.22}, "shares_at_the_fermi_level_percent": {"S 3p": 88, "Ba 5d": 7, "Cr 3d": 1, "the rest": 4}, "states_at_the_fermi_level_per_eV_per_atom_of_its_element": {"Ba 5d": 0.014, "Cr 3d": 0.007, "S 3p": 0.1}}, "structure": {"cell": {"a": 9.222, "c": 6.099}, "sites": [["Ba", "6g", 0.3813, 0, 0.25], ["Cr", "2b", 0, 0, 0], ["S", "4d", "1/3", "2/3", 0], ["S", "6g", 0.7899, 0, 0.25]], "relaxed_in": "r²SCAN", "starting_structure": "a measured one from the Crystallography Open Database"}, "ground_state": {"method": "r²SCAN", "program": "our DFT code", "energy_above_hull_meV_per_atom": 73, "magnetic_order": "ferrimagnetic"}, "notes_on_the_results": {"notes": ["Within 1.5 eV of the Fermi level the density of states, per eV and atom and averaged over about 0.1 eV, is highest (1.41) at the lower end of that range. Within 1.5 eV of the Fermi level it is lowest (0.000) at the upper end of that range.", "The remaining notes are on the crystal's structure and ground state.", "The crystal's relaxation began in space group P6_3cm with 18 atoms in the primitive cell, and ended within 0.03 Å of the higher symmetry of space group P6_3/mcm."]}, "run_times": {"this_property": ["Our DFT code, r²SCAN single point with density of states, 4 runs (18 atoms, 891-point k-mesh for the density of states, spin-polarised): from 2.2 min (150 k-points) to 4.1 min (441 k-points) on 16 vCPUs (AMD EPYC), summing to 11 min.", "Of these, the runs added for the analysis of the shells (methods run: r²SCAN) used 1.7 vCPU-hours.", "Of these, the runs added for the analysis of the Fermi level (methods run: r²SCAN) used 83 vCPU-minutes.", "A calculation may also rest on runs that weren't added for it."]}}